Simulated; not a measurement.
{"formula": "Ti3Pd5", "space_group": "Ibam", "property": "optical response and colour of a metal", "method": {"name": "r²SCAN", "program": "dft", "known_error": "In our tests on 21 metals, its reflectance near 633 nm missed the measured one by 4 percentage points in the median, but by 19 to 28 in copper, TiN and AuAl₂, and in an earlier test by 38 in VN."}, "notes": ["The spectrum is that of independent particles, without local fields or spin–orbit coupling. The free electrons' damping isn't calculated, but taken as 0.1 eV. The transitions between bands are smeared by 0.1 eV, and their lifetimes, which would smooth peaks and dips, are left out.", "A reflectance is a flat surface's at normal incidence, and the colour is that of its mirror reflection in daylight. They and ε are means over polarisations. The film is free-standing and has that mean ε, and the sunlight is AM1.5G. The sphere is far smaller than the wavelength, and a value for a range is a mean over photon energy. The dip is the lowest clear local minimum from 390 to 750 nm, and its place is only rough.", "The lowest plasmon is taken as the first energy at which ε₁ rises through zero with an ε₂ under 2, or under 5 if that zero is sharp. The strongest peak of energy loss can lie far higher. Over 8 eV ε₁ often grazes zero, so the plasmon can be many eV wide, and another zero could have counted. Its energy hasn't been tested against measurement."], "values": {"unscreened_plasma_energy_of_free_electrons_eV": 2.59, "least_unscreened_plasma_energy_over_polarisations_eV": 2.31, "polarisation_of_plasmon_and_onset": "along a", "lowest_plasmon_eV": 10.58, "interband_onset_eV": null, "reflectance_percent": {"450 nm": 51, "550 nm": 53, "633 nm": 51, "650 nm": 51}, "permittivity_at_633_nm": {"ε1": 10, "ε2": 23}, "dip_in_reflectance": {"wavelength_nm": 670, "reflectance_percent": 51}, "interband_ε2": {"0.5 eV": 56, "0.75 eV": 38, "1 eV": 32, "1.25 eV": 26, "1.5 eV": 24, "2 eV": 23, "3 eV": 20, "5 eV": 10}, "colour_CIELAB": {"L*": 77, "a*": -1, "b*": 1, "C*": 1}, "sunlight_absorbed_by_an_opaque_piece_percent": 46, "daylight_through_a_10_nm_film_percent": 19, "width_of_hyperbolic_range_eV": 0.0, "absorption_of_a_small_sphere_in_water_um2_per_um3": {"400 to 700 nm": 10, "700 to 1350 nm": 4.7}, "mean_interband_ε2_from_800_to_2500_nm": 33}, "structure": {"cell": {"a": 5.408, "b": 10.898, "c": 8.275}, "sites": [["Ti", "4a", 0, 0, 0.25], ["Ti", "8j", 0.2041, 0.3528, 0], ["Pd", "4b", 0.5, 0, 0.25], ["Pd", "8g", 0, 0.244, 0.25], ["Pd", "8j", 0.2097, 0.1026, 0]], "relaxed_in": "r²SCAN", "starting_structure": "a guess, made by putting other elements into another crystal's structure, and relaxing or resizing it with learned potentials"}, "ground_state": {"method": "r²SCAN", "program": "dft", "energy_above_hull_meV_per_atom": 3, "magnetic_order": "none"}, "notes_on_the_results": {"notes": ["The free electrons' plasma energy is 2.59 eV (3.0 along a, 2.4 along b and 2.3 along c). The plasmon is given for light polarised along a, where the crystal conducts best. That polarisation's ε₁ first rises through zero at 0.80 eV, but with an ε₂ of 33 that is too damped to count as a plasmon. The lowest zero that is sharp, or has little loss, is the plasmon at 10.58 eV.", "For light polarised along a, the ε₂ of the transitions between bands is already over 1 at 0.3 eV, the lowest energy that is looked at, so no onset is given. A clear window, in which it stays under 1 just above the plasmon, is looked for only where the plasmon lies under 5 eV.", "At 633 nm, depending on the polarisation, it reflects 53% along a, 49% along b and 51% along c, a contrast of 5 points by the unrounded values.", "The absorption of a small sphere of it in water has no strong, clear peak between 0.5 and 5 eV, but rises to 49 μm² per μm³ by 5 eV. The sphere's plasmon needs ε₁ near −3.5 and a small ε₂.", "From 0.40 eV to 0.84 eV, ε₁ is negative for one polarisation and positive for another, and that is the widest of several such stretches. But to count as hyperbolic it has to be larger in size than ε₂ in both, and no such range is 0.05 eV wide. Within that stretch it comes nearest at 0.53 eV, where ε is −20 + 58i along a, −9.2 + 69i along b and 15 + 44i along c."]}, "run_times": {"this_property": ["r²SCAN single point with independent-particle optics (16 atoms, 256 k-points, 128-point k-mesh for the optics, 282 bands, k·p interpolation between the k-points): 7.7 min on 4 vCPUs (Intel Xeon)."]}}